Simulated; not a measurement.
{"material": "amorphous SiO₂/largely crystalline HfO₂ with an oxide layer of Li, at 3.6×10¹⁴ cations/cm²", "family": "thinner and thicker dipole layers between amorphous silica and largely crystalline hafnia", "design": {"dopant": "Li", "codopant": null, "share": 50, "cations": 4}, "added_cations_1e14_per_cm2": {"Li": 3.63}, "method": "Learned potentials made this structure. NEP89 quenched the two films, and PET-MAD relaxed them, and then, with every mass set to 25 u, melted the middle of the stack at 5000 K, held it at 3200 K for 4.5 ps, cooled it to 1400 K in 9 ps and then to 100 K, and relaxed it. r²SCAN at 500 eV (PAW, Γ point, dipole correction) then relaxed it for up to 12 steps, towards 0.12 eV/Å. Atoms tagged 0 stayed where the potentials put them, and those tagged 2 moved as one body. The undoped stacks' and crystalline oxides' values were calculated beforehand in the DFT code, with the same PAW files. A threshold shift is the vacuum step of a blank, which is the same stack with a layer of HfO₂, less this stack's. The blank's layer has as many cations as this one. What HSE06 adds to the blank is taken from a blank with eight. No cell was tested for whether bonds still join the silica to the hafnia.", "check_against_measurements": "At this dose the method failed its check. With La, Al and Y, mean shifts from the blank were 0.165 V off, where predicting no shift gives 0.166, though the three came out in the measured order. From the stack with no layer, which wasn't the check's zero, they were 0.05 V off. The measured values were interpolated or scaled from other doses, and the other elements and quantities are unchecked at this one. No measured shift was compared for Li.", "limits": "There is no silicon channel, gate metal or fixed charge, and the layer was put at the interface by hand. The potentials have no explicit long-range electrostatics. PET-MAD's energies favour large dipoles more than r²SCAN's do, so it probably exaggerates differences between layers. The slab's free faces can set its gap. The melt's height is fixed by an assumed volume for each oxide, which the added thickness mostly repeats.", "note": "This is one small glass. Its step scatters from glass to glass by 0.6 to 1.2 V, depending on the layer, so only the mean of many is a prediction. A state's shares are as the DFT code divides it among the atoms, and another division would give other shares.", "zero_of_the_shifts": "The blank only adds HfO₂ to HfO₂, which should shift nothing, yet its vacuum step lies 0.21 ± 0.05 V from that of the stack with no layer, for an unknown cause. So the zero of these shifts is unsure by about that much, and those from the blank were mostly more negative than the measured ones.", "threshold_shift_of_all_cells_V": {"mean": -0.721, "standard_error": 0.085, "cells": 127, "mean_from_the_stack_with_no_layer": -0.509}, "r2SCAN": {"vacuum_step_hafnia_less_silica_eV": -0.744, "slab_gap_eV": 4.489, "highest_filled_state_shares": {"Si": 0.0, "O": 0.94, "Hf": 0.06, "Li": 0.0}, "lowest_empty_state_shares": {"Si": 0.0, "O": 0.41, "Hf": 0.58, "Li": 0.01}, "threshold_shift_V": -1.472, "largest_force_left_eV_per_angstrom": 0.062, "dopants": {"Li": {"effective_coordination_number": 3.05, "oxygen_bond_angstrom": 1.983, "share_of_its_oxygens_on_Si": 0.69, "share_of_its_oxygens_on_Hf": 0.77}}, "Si_O_Si_bridges": 42, "oxygens_on_one_Si": 12, "O_O_bonds": 0}, "structure_from_the_learned_potentials": {"cell_angstrom": [10.5, 10.5, 27.0], "elements": "Si O Si Si Si O O Si O O Si O O O O O Si O Si O O O O Si O Si Si O O O O Si O O O Si Si Si O O O Si Si Si Si O Si O O O O O O Si O O Si O O O O O O O O O Si O O Si O O Hf Hf O O O O Hf O Hf O O O O O O O Hf O O O O Hf Hf O O O Hf Hf O O Hf Hf O O O Hf O O O O O O O Hf Hf O Hf O O O O O O O O Hf O Hf O Hf Hf O O Hf O Hf O Hf O Hf Hf O Li O Li Li Li O", "tags": "000101000001100001110101011000110100001110110110101011000011010011101011212221211122111211212222122122212211221122212211112211121211211221221111111111", "positions_angstrom": [[4.517, 4.554, 6.207], [3.075, 4.313, 6.9], [4.161, 9.939, 6.224], [7.939, 8.095, 12.634], [8.043, 7.101, 6.29], [5.32, 2.366, 11.11], [4.951, 3.144, 5.551], [3.866, 0.668, 8.705], [1.1, 3.578, 8.567], [8.564, 9.489, 8.656], [5.426, 1.963, 6.568], [6.722, 0.134, 10.347], [2.679, 10.451, 17.019], [9.339, 2.092, 8.295], [1.422, 2.11, 6.46], [8.844, 5.83, 5.693], [1.598, 0.598, 7.041], [5.185, 0.425, 12.753], [5.457, 0.731, 11.178], [7.96, 8.365, 11.013], [9.036, 8.365, 6.352], [3.819, 4.409, 11.158], [6.899, 2.22, 7.133], [7.309, 5.086, 13.011], [2.257, 0.732, 8.519], [4.96, 5.563, 11.058], [8.139, 9.8, 10.243], [7.51, 6.721, 7.787], [4.508, 1.939, 7.922], [8.569, 0.456, 6.398], [1.981, 7.682, 16.035], [9.747, 9.298, 14.425], [5.689, 4.797, 7.314], [4.662, 3.24, 13.503], [2.621, 10.382, 6.005], [6.006, 6.187, 8.086], [9.541, 4.578, 6.409], [8.461, 1.982, 6.914], [4.357, 6.872, 11.772], [5.581, 5.989, 9.626], [9.111, 0.211, 11.234], [9.264, 9.726, 7.188], [3.996, 3.006, 12.003], [1.279, 5.309, 13.502], [1.624, 3.633, 7.014], [4.156, 0.305, 10.267], [8.927, 1.063, 12.648], [5.227, 0.574, 5.753], [6.252, 4.855, 11.794], [0.638, 4.596, 6.15], [10.129, 2.204, 12.714], [5.017, 7.252, 7.365], [9.3, 8.667, 15.905], [3.51, 7.122, 13.171], [9.304, 4.631, 8.042], [4.519, 5.859, 5.216], [5.155, 7.275, 5.739], [0.322, 10.137, 7.233], [6.894, 9.065, 13.358], [8.978, 0.186, 14.0], [6.736, 7.377, 5.355], [0.713, 4.618, 12.13], [4.384, 8.617, 5.318], [4.37, 9.854, 7.864], [7.477, 6.645, 13.125], [9.604, 3.398, 10.448], [9.962, 3.661, 11.998], [8.979, 3.137, 5.892], [1.628, 2.543, 15.845], [10.008, 3.449, 8.927], [2.772, 2.02, 12.165], [8.636, 4.4, 12.466], [3.781, 3.014, 20.264], [2.041, 6.659, 17.643], [9.024, 1.603, 19.778], [3.783, 1.642, 21.738], [2.034, 4.132, 19.961], [0.34, 2.896, 18.168], [0.282, 3.018, 20.259], [7.072, 3.024, 18.117], [5.687, 1.588, 17.444], [1.948, 6.71, 13.048], [5.53, 1.604, 19.778], [3.779, 6.902, 21.709], [0.78, 9.735, 14.556], [0.433, 8.218, 18.111], [7.382, 8.079, 18.148], [2.036, 9.389, 19.95], [5.635, 7.142, 17.531], [7.407, 1.961, 15.81], [7.282, 4.462, 21.782], [6.9, 4.285, 14.334], [3.778, 4.46, 21.784], [0.285, 8.272, 20.23], [5.53, 5.61, 21.348], [9.03, 4.129, 19.967], [9.44, 8.275, 13.209], [3.788, 9.698, 21.768], [9.034, 0.348, 21.356], [9.156, 7.197, 17.535], [5.53, 4.13, 19.972], [0.284, 4.462, 21.777], [7.284, 8.269, 20.234], [3.976, 4.561, 15.301], [0.281, 6.902, 21.702], [5.527, 6.857, 19.756], [5.262, 3.06, 15.95], [0.484, 4.16, 16.318], [5.539, 9.387, 19.953], [2.034, 6.862, 19.752], [3.619, 8.717, 13.441], [4.292, 6.279, 14.314], [7.279, 1.644, 21.739], [0.286, 9.7, 21.768], [0.284, 1.643, 21.729], [8.91, 1.676, 17.545], [3.786, 8.27, 20.231], [7.279, 6.902, 21.71], [7.158, 4.159, 16.369], [0.146, 5.272, 14.643], [5.26, 0.546, 15.44], [2.548, 4.943, 16.719], [9.026, 6.858, 19.752], [7.288, 9.699, 21.773], [9.124, 3.486, 16.429], [5.358, 5.384, 16.724], [5.792, 8.389, 16.009], [2.033, 5.61, 21.34], [10.473, 0.503, 17.229], [7.279, 3.016, 20.265], [0.136, 5.752, 17.559], [5.252, 9.345, 14.391], [9.031, 5.61, 21.343], [2.418, 4.296, 14.015], [7.893, 5.962, 16.712], [5.537, 0.348, 21.357], [2.038, 1.606, 19.776], [6.124, 1.999, 14.256], [9.034, 9.387, 19.951], [2.037, 0.348, 21.354], [3.838, 2.407, 18.097], [2.002, 1.691, 17.616], [1.128, 9.414, 16.494], [3.808, 7.705, 18.112], [7.074, 3.124, 11.194], [7.304, 0.42, 17.793], [3.004, 0.152, 12.245], [7.385, 9.398, 16.742], [1.818, 2.398, 13.838], [7.514, 1.857, 12.676]]}, "structure_after_r2SCAN": {"cell_angstrom": [10.5, 10.5, 27.0], "elements": "Si O Si Si Si O O Si O O Si O O O O O Si O Si O O O O Si O Si Si O O O O Si O O O Si Si Si O O O Si Si Si Si O Si O O O O O O Si O O Si O O O O O O O O O Si O O Si O O Hf Hf O O O O Hf O Hf O O O O O O O Hf O O O O Hf Hf O O O Hf Hf O O Hf Hf O O O Hf O O O O O O O Hf Hf O Hf O O O O O O O O Hf O Hf O Hf Hf O O Hf O Hf O Hf O Hf Hf O Li O Li Li Li O", "tags": "000101000001100001110101011000110100001110110110101011000011010011101011212221211122111211212222122122212211221122212211112211121211211221221111111111", "positions_angstrom": [[4.517, 4.554, 6.207], [3.075, 4.313, 6.9], [4.161, 9.939, 6.224], [8.282, 8.28, 12.617], [8.043, 7.101, 6.29], [5.54, 2.461, 11.041], [4.951, 3.144, 5.551], [3.866, 0.668, 8.705], [1.1, 3.578, 8.567], [8.564, 9.489, 8.656], [5.426, 1.963, 6.568], [6.867, 0.223, 10.329], [3.28, 10.753, 16.693], [9.339, 2.092, 8.295], [1.422, 2.11, 6.46], [8.844, 5.83, 5.693], [1.598, 0.598, 7.041], [5.509, 0.577, 12.74], [5.593, 0.827, 11.138], [8.201, 8.49, 11.005], [9.036, 8.365, 6.352], [4.159, 4.546, 11.274], [6.899, 2.22, 7.133], [7.738, 5.305, 12.908], [2.257, 0.732, 8.519], [5.31, 5.664, 11.12], [8.278, 9.913, 10.223], [7.51, 6.721, 7.787], [4.508, 1.939, 7.922], [8.569, 0.456, 6.398], [2.628, 8.041, 15.814], [10.27, 9.518, 14.183], [5.689, 4.797, 7.314], [5.12, 3.342, 13.489], [2.621, 10.382, 6.005], [6.006, 6.187, 8.086], [9.541, 4.578, 6.409], [8.461, 1.982, 6.914], [4.861, 7.036, 11.809], [5.7, 6.024, 9.618], [9.341, 0.381, 11.057], [9.264, 9.726, 7.188], [4.325, 3.114, 12.058], [1.782, 5.48, 13.283], [1.624, 3.633, 7.014], [4.278, 0.387, 10.25], [9.304, 1.274, 12.451], [5.227, 0.574, 5.753], [6.71, 4.974, 11.684], [0.638, 4.596, 6.15], [10.507, 2.404, 12.533], [5.017, 7.252, 7.365], [9.948, 8.954, 15.716], [3.957, 7.316, 13.162], [9.304, 4.631, 8.042], [4.519, 5.859, 5.216], [5.155, 7.275, 5.739], [0.322, 10.137, 7.233], [7.352, 9.357, 13.336], [9.459, 0.383, 13.786], [6.736, 7.377, 5.355], [1.171, 4.746, 11.933], [4.384, 8.617, 5.318], [4.37, 9.854, 7.864], [7.715, 6.872, 13.118], [9.649, 3.57, 10.455], [10.324, 3.897, 11.908], [8.979, 3.137, 5.892], [2.486, 2.976, 15.74], [10.008, 3.449, 8.927], [3.126, 2.105, 12.256], [9.203, 4.841, 12.518], [4.501, 3.378, 20.085], [2.738, 7.076, 17.46], [9.744, 1.967, 19.599], [4.503, 2.006, 21.559], [2.754, 4.496, 19.782], [1.047, 3.224, 17.983], [1.002, 3.382, 20.08], [7.763, 3.339, 17.961], [6.378, 1.863, 17.352], [2.412, 6.913, 12.868], [6.25, 1.968, 19.599], [4.499, 7.266, 21.53], [1.314, 9.974, 14.21], [1.109, 8.602, 17.903], [8.071, 8.443, 17.98], [2.756, 9.753, 19.771], [6.375, 7.34, 17.376], [8.063, 2.256, 15.66], [8.002, 4.827, 21.603], [7.351, 4.47, 14.207], [4.498, 4.824, 21.605], [1.004, 8.636, 20.051], [6.25, 5.974, 21.168], [9.75, 4.493, 19.788], [9.834, 8.418, 13.079], [4.507, 10.062, 21.589], [9.754, 0.712, 21.176], [9.808, 7.529, 17.388], [6.249, 4.494, 19.793], [1.004, 4.826, 21.598], [8.004, 8.633, 20.055], [4.479, 4.695, 15.232], [1.001, 7.266, 21.523], [6.247, 7.221, 19.577], [5.888, 3.274, 15.878], [1.14, 4.514, 16.223], [6.259, 9.751, 19.774], [2.754, 7.226, 19.572], [4.061, 8.91, 13.43], [4.715, 6.46, 14.304], [7.999, 2.008, 21.56], [1.006, 10.064, 21.589], [1.003, 2.007, 21.55], [9.575, 2.02, 17.367], [4.506, 8.634, 20.052], [7.999, 7.266, 21.531], [7.765, 4.443, 16.211], [0.708, 5.479, 14.481], [5.929, 0.743, 15.436], [3.152, 5.316, 16.622], [9.746, 7.222, 19.573], [8.008, 10.063, 21.594], [9.772, 3.826, 16.275], [5.96, 5.604, 16.551], [6.444, 8.575, 15.864], [2.753, 5.974, 21.161], [11.144, 0.882, 16.95], [7.999, 3.38, 20.086], [0.796, 6.124, 17.385], [5.709, 9.571, 14.368], [9.751, 5.974, 21.164], [2.962, 4.526, 13.8], [8.443, 6.261, 16.721], [6.256, 0.712, 21.178], [2.757, 1.97, 19.597], [6.669, 2.204, 14.2], [9.754, 9.751, 19.772], [2.757, 0.712, 21.175], [4.513, 2.689, 17.949], [2.689, 1.97, 17.449], [1.696, 9.739, 16.198], [4.533, 8.005, 17.921], [7.296, 3.185, 11.025], [8.027, 0.73, 17.661], [3.153, 0.181, 12.627], [7.984, 9.724, 16.561], [2.305, 2.673, 13.831], [7.918, 2.104, 12.53]]}, "run_times": ["melt and quench of 2 cells with the learned potential PET-MAD, 64 runs (150 atoms): 2,123 to 4,184 s each on 4 vCPUs (AMD EPYC, Intel Xeon).", "r²SCAN relaxation, 127 runs (150 atoms): 63 to 584 s each on 16 vCPUs (AMD EPYC, Intel Xeon).", "HSE06 single point, 4 runs (150 atoms): 293 to 664 s each on 16 vCPUs (AMD EPYC)."]}